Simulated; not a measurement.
{"formula": "Sr6Sn2Si", "space_group": "P-62m", "property": "Bader charges", "method": {"name": "r²SCAN, with Bader's analysis of the density", "program": "our DFT code", "known_error": "In our tests on over 100 crystals, our DFT code's and VASP's mean charges of an element differed by 0.01 e in the median, and by about 0.3 e at most, in perchlorates, where our DFT code's match a calculation with all the electrons."}, "notes": ["Sites are numbered by element in the order of the structure's list, and are given only where an element's atoms differ by 0.05 e or more.", "A Bader charge is not an oxidation state: in a salt it's usually smaller, and in an alloy it also counts how the atoms share the space.", "Our own script averages the atoms' charges, and gives any maximum of the density on a bond between two like atoms of a non-metal or metalloid to those atoms.", "Electrons between the atoms, as in an electride, count as an atom's unless the density has a maximum there.", "The values leave out spin–orbit coupling."], "caution": "The crystal's structure or ground state is in some doubt; see the notes after the results.", "structure": {"cell": {"a": 8.736, "c": 5.01}, "sites": [["Sr", "3f", 0.2487, 0, 0], ["Sr", "3g", 0.5869, 0, 0.5], ["Sn", "2c", "1/3", "2/3", 0], ["Si", "1b", 0, 0, 0.5]], "relaxed_in": "r²SCAN", "starting_structure": "a calculated one from the Alexandria database"}, "values": {"mean_charges_e": {"Sr": 1.27, "Sn": -2.51, "Si": -2.59}, "charges_of_unlike_sites_e": {"Sr1": 1.23, "Sr2": 1.31}, "mean_basin_volumes_Å3": {"Sr": 24.3, "Sn": 64.1, "Si": 57.5}}, "ground_state": {"method": "r²SCAN", "program": "our DFT code", "energy_above_hull_meV_per_atom": 38, "magnetic_order": "none"}, "notes_on_the_results": {"notes": ["The remaining notes are on the crystal's structure and ground state.", "The ground state's bands, in r²SCAN, touch or overlap only slightly, and that functional can close a real gap."]}, "run_times": {"this_property": ["Our DFT code, r²SCAN single point with Bader charges (9 atoms, 360 k-points): 34 s on 4 vCPUs (AMD EPYC)."]}}